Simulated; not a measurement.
{"formula": "MnGa2O4", "space_group": "I-4", "property": "phonon spectrum", "method": {"name": "harmonic phonons by finite displacements in r²SCAN+U", "program": "The DFT code for the forces and phonopy 4.13 for the interpolation, with our own scripts for the force constants and sums", "known_error": "In our tests of r²SCAN on magnetic insulators, mostly with a U, the highest optical frequency at Γ, without any longitudinal shift, was typically 1% from the measured one and at worst 35% (17 crystals), and the entropy, which lacks the spins' part, up to 22% too low (4)."}, "notes": ["The force constants are from frozen waves at 8 distinct wavevectors, on a superlattice that is at least 9 Å across.", "Its magnetic state has less symmetry than its space group, as has any distortion that comes with it, which can split modes, and where it makes two kinds of one named point, the softer is listed.", "The LO–TO splitting is from Born charges and ε∞ found by perturbation theory with PBEsol+U, on the crystal as relaxed in PBEsol+U, with a U of 3.9 eV on Mn, so the longitudinal modes and the highest frequency are less sure than the rest.", "The optical frequencies at Γ are without the shift of the longitudinal modes.", "On a superlattice under 10 Å across the displacements may be off by 5% or more, since it has few of the long waves on which they rest.", "The sums over the modes are given whether or not the crystal survives to each temperature, and leave out anharmonicity, thermal expansion and the spins' part.", "An instability between the calculated wavevectors could be missed, as could a weak one to a uniform strain.", "The Debye temperature is that of a Debye spectrum with the same mean frequency, and can lie far from the usual one, which rests on the sound waves.", "The dispersion's lines are in the reciprocal axes of the conventional cell, and run from Γ up to the wave that doubles the primitive cell. A point with * is interpolated, which is least sure for the lowest branches, and can make a real mode imaginary. At ζ = 0 the longitudinal modes have their shift for that direction. On a superlattice under 10 Å across, a low mode with * can be off by half or more, as one was in our test of HfVGe. The moments make some equivalent directions unlike. Each line is only one of those, and its indices don't say which.", "Wavevectors q are in the reciprocal axes of the conventional cell.", "The remaining notes are on the crystal's structure and ground state.", "In our tests on oxides of divalent Mn or Ni, the gap in r²SCAN with a U was mostly too narrow, by up to 1.8 eV.", "r²SCAN+U can choose the wrong magnetic order, or give one to a crystal that really has none."], "structure": {"cell": {"a": 4.754, "c": 8.41}, "sites": [["Mn", "2a", 0, 0, 0], ["Ga", "2b", 0, 0, 0.5], ["Ga", "2c", 0, 0.5, 0.25], ["O", "8g", 0.1971, 0.2638, 0.3826]], "relaxed_in": "r²SCAN+U (U = 1.7 eV on Mn)", "starting_structure": "a calculated one from the Open Quantum Materials Database"}, "values": {"has_imaginary_modes": false, "highest_frequency_cm-1": 748, "optical_frequencies_at_gamma_cm-1": [149, 169, 169, 221, 221, 276, 325, 327, 327, 330, 510, 510, 538, 538, 654, 665, 665, 727], "highest_longitudinal_frequency_at_gamma_cm-1": 740, "frequencies_at_zone_boundary_cm-1": {"q = (1/2, 0, 1/2)": [49, 99, 128, 149, 160, 176, 190, 224, 276, 306, 308, 323, 366, 501, 526, 536, 596, 654, 665, 723, 734], "q = (1/2, 1/2, 0)": [51, 89, 111, 131, 132, 152, 174, 242, 293, 303, 336, 345, 352, 498, 503, 536, 593, 640, 671, 724, 727], "q = (0, 0, 1)": [107, 107, 117, 132, 133, 167, 196, 196, 214, 325, 344, 345, 397, 503, 528, 528, 578, 659, 659, 727, 748]}, "dispersion_cm-1": {"(ζ, 0, 0)": {"ζ = 0": [0, 0, 0, 149, 169, 176, 221, 226, 276, 325, 327, 330, 338, 510, 538, 538, 589, 654, 665, 726, 727], "ζ = 1/4*": [47, 54, 79, 137, 170, 182, 206, 222, 281, 308, 319, 330, 351, 510, 528, 538, 597, 653, 666, 724, 728], "ζ = 1/2*": [77, 100, 105, 137, 162, 182, 191, 222, 277, 307, 310, 320, 368, 508, 517, 536, 604, 652, 665, 722, 732], "ζ = 3/4*": [94, 111, 120, 134, 143, 170, 194, 207, 242, 317, 331, 334, 386, 503, 522, 531, 593, 655, 661, 726, 741], "ζ = 1": [107, 107, 117, 132, 133, 167, 196, 196, 214, 325, 344, 345, 397, 503, 528, 528, 578, 659, 659, 727, 748]}, "(ζ, ζ, 0)": {"ζ = 0": [0, 0, 0, 149, 169, 176, 221, 226, 276, 325, 327, 330, 338, 510, 538, 538, 589, 654, 665, 726, 727], "ζ = 1/8*": [26, 43, 62, 140, 168, 185, 213, 219, 281, 315, 323, 330, 347, 509, 532, 538, 592, 653, 666, 725, 728], "ζ = 1/4*": [45, 81, 108, 124, 163, 177, 198, 218, 290, 304, 319, 333, 355, 507, 519, 538, 595, 650, 668, 724, 728], "ζ = 3/8*": [52, 105, 109, 129, 138, 158, 180, 233, 293, 306, 326, 335, 359, 502, 507, 537, 594, 643, 670, 724, 727], "ζ = 1/2": [51, 89, 111, 131, 132, 152, 174, 242, 293, 303, 336, 345, 352, 498, 503, 536, 593, 640, 671, 724, 727]}, "(0, 0, ζ)": {"ζ = 0": [0, 0, 0, 152, 169, 169, 221, 221, 288, 325, 327, 327, 393, 510, 510, 538, 541, 665, 665, 727, 740], "ζ = 1/4*": [31, 31, 52, 148, 166, 166, 217, 217, 280, 325, 330, 330, 393, 513, 513, 525, 555, 664, 664, 727, 741], "ζ = 1/2*": [62, 62, 99, 139, 158, 158, 207, 207, 259, 325, 337, 337, 395, 513, 519, 519, 567, 662, 662, 727, 744], "ζ = 3/4*": [91, 91, 120, 144, 144, 147, 199, 199, 233, 325, 343, 343, 397, 505, 525, 525, 575, 660, 660, 727, 747], "ζ = 1": [107, 107, 117, 132, 133, 167, 196, 196, 214, 325, 344, 345, 397, 503, 528, 528, 578, 659, 659, 727, 748]}}, "density_of_states": {"bin_width_cm-1": 40, "percent_of_modes": [0, 5, 7, 11, 9, 6, 2, 10, 9, 3, 0, 0, 7, 7, 4, 0, 10, 0, 10]}, "mean_frequency_cm-1": 365, "mean_frequency_by_element_cm-1": {"Mn": 191, "Ga": 249, "O": 466}, "debye_temperature_of_the_mean_frequency_K": 700, "widest_gap_cm-1": 100, "branch_groups": [{"branches": 13, "range_cm-1": [0, 397], "kinetic_energy_percent": {"Ga": 39, "O": 38, "Mn": 22}}, {"branches": 4, "range_cm-1": [497, 604], "kinetic_energy_percent": {"O": 85, "Ga": 13}}, {"branches": 2, "range_cm-1": [640, 671], "kinetic_energy_percent": {"O": 89, "Ga": 11}}, {"branches": 2, "range_cm-1": [721, 748], "kinetic_energy_percent": {"O": 93}}], "zero_point_energy_meV_per_atom": 67.9, "vibrational_free_energy_meV_per_atom": {"50 K": 68, "100 K": 66, "200 K": 56, "298 K": 39, "600 K": -49, "1000 K": -222}, "vibrational_entropy_J_per_K_mol_atoms": {"50 K": 1.6, "100 K": 5.5, "200 K": 13.4, "298 K": 20.2, "600 K": 35.0, "1000 K": 47.1}, "isochoric_heat_capacity_J_per_K_mol_atoms": {"50 K": 3.4, "100 K": 8.2, "200 K": 14.9, "298 K": 18.8, "600 K": 23.0, "1000 K": 24.2}, "isochoric_specific_heat_at_298_K_J_per_g_K": 0.509, "mean_on_site_force_constant_N_per_m": {"Mn": 157, "Ga": 376, "O": 243}, "rms_displacement_along_one_axis_at_298_K_Å": {"Mn": 0.101, "Ga": 0.085, "O": 0.096}, "rms_displacement_along_one_axis_at_0_K_Å": {"Mn": 0.047, "Ga": 0.039, "O": 0.057}, "rms_displacement_by_axis_at_298_K_Å": {"Mn": {"c": 0.124, "perpendicular to c": 0.087}, "Ga": {"c": 0.085, "perpendicular to c": 0.085}, "O": {"c": 0.102, "perpendicular to c": 0.093}}}, "ground_state": {"method": "r²SCAN+U", "program": "dft", "energy_above_hull_meV_per_atom": 113, "magnetic_order": "antiferromagnetic"}, "notes_on_the_results": {"notes": ["The zone's boundary is listed only where a wave doubles the cell. The softest mode there has 51% of its kinetic energy on Ga, 31% on Mn and 18% on O.", "The forces are those of its calculated antiferromagnetic order at 0 K.", "The remaining notes are on the crystal's structure and ground state.", "The crystal lies 113 meV per atom above another structure of this formula, one built by analogy with a form of CoGa₂O₄, in space group Fd-3m."]}, "run_times": {"this_property": ["r²SCAN+U single point, 190 runs (spin-polarised): from 10 s (14 atoms, 144 k-points) to 71 s (28 atoms, 72 k-points) on 16 vCPUs, summing to 1.7 h.", "PBEsol+U single point (14 atoms, 60 k-points, spin-polarised): 21 s on 4 vCPUs (Intel Xeon).", "PBEsol+U single point (14 atoms, 224 k-points, spin-polarised): 25 s on 16 vCPUs (Intel Xeon).", "PBEsol+U relaxation (14 atoms, 60 k-points, spin-polarised, 4 steps): 14 s on 16 vCPUs (Intel Xeon).", "PBEsol+U single point with band energies, 2 runs (14 atoms, 224 k-points, spin-polarised): 37 s (bands at 7 k-points) and 51 s (bands at 229 k-points) on 16 vCPUs (Intel Xeon).", "PBEsol+U DFPT permittivity and Born charges with their ground state (14 atoms, 90 k-points, further k-points of its own for the field's response, spin-polarised): 85 s on 16 vCPUs (Intel Xeon).", "phonopy, phonon spectrum and thermal properties from given force constants (7 atoms): 2 s on 4 vCPUs (AMD EPYC).", "phonopy, phonon density of states from given force constants (7 atoms): 2 s on 4 vCPUs (AMD EPYC).", "phonopy, phonon dispersion from given force constants (7 atoms): 1 s on 4 vCPUs (AMD EPYC).", "Together these used 28 vCPU-hours."]}}